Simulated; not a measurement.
{"formula": "GeS2", "space_group": "Fdd2", "property": "doping limits", "method": {"name": "r²SCAN+rVV10 supercells of the charged native defects, at one k-point, corrected for their size, and set against HSE06's band edges", "program": "VASP 6.6.1, with our DFT code for the band edges and the permittivity, and pydefect 0.10.1 for the correction", "known_error": "Where two crystals' limits differed by 0.75 eV or more, the one with the lower value had reached the higher measured carrier density in 26 of 26 p-type pairs, mostly against three oxides, and 36 of 47 n-type ones, and in wide gaps the limits can be too hopeful by 0.7 eV or more."}, "notes": ["The limits are from vacancies of Ge and S; interstitial Ge and S; the antisites S on Ge and Ge on S. Net charges are in brackets, with any spin. With its electrons paired, each is taken at its usual charges. Unpaired electrons are tried where one of those states has a level for them. A listed state needn't be the defect's stable one anywhere in the gap, and at a high charge may include carriers that the host traps beside it. The supercell has 54 atoms, and its images lie 11.8 Å apart. There, at one mean-value k-point, away from Γ, VASP relaxed 30 defect structures with PBEsol, and then, with r²SCAN+rVV10, each defect's best at each charge that it held. A relaxation stops, often at its first step in the second functional, once it is predicted to gain under 4 meV more in the first or 8 meV in the second, and that gain is counted. One that runs out of steps may have up to 50 meV left. The size correction (after Kumagai and Oba) uses a static permittivity of 5.3 to 8.5 by axis.", "A limit is the Fermi level at which the first of these native defects costs nothing, and says nothing of whether a dopant dissolves or is shallow.", "The remaining notes are on the crystal's structure and ground state.", "The gap in r²SCAN+rVV10 is typically 20 to 30% too narrow, by our tests."], "caution": "Some of these results are doubtful; see the notes after them.", "structure": {"cell": {"a": 11.762, "b": 22.524, "c": 6.885}, "sites": [["Ge", "8a", 0, 0, 0], ["Ge", "16b", 0.1243, 0.1124, 0.2664], ["S", "16b", 0.0497, 0.4258, 0.3032], ["S", "16b", 0.0595, 0.3716, 0.8175], ["S", "16b", 0.0908, 0.2712, 0.4115]], "relaxed_in": "r²SCAN+rVV10", "starting_structure": "a calculated one from the Materials Project"}, "values": {"host_band_gap_eV": 3.53, "p_type_limit_above_valence_band_eV": 0.4, "n_type_limit_below_conduction_band_eV": null, "growth_for_these_limits": "the best for each doping"}, "ground_state": {"method": "r²SCAN+rVV10", "program": "our DFT code", "energy_above_hull_meV_per_atom": 6, "magnetic_order": "none"}, "notes_on_the_results": {"notes": ["Aligned by the mean electrostatic potential, HSE06's valence-band top lies 0.46 eV below r²SCAN+rVV10's, and its conduction-band bottom 0.31 eV above r²SCAN+rVV10's, whose gap is 2.75 eV with the supercell's settings. The chemical potentials are bounded by the crystal's competing phases, calculated in our DFT code with r²SCAN+rVV10 at 0 K. Any lower form of its own formula is ignored.", "p-type limit: 0.40 eV, counted from the valence-band top into the gap. With the Fermi level there, interstitial Ge (2+) costs nothing. This is in the growth that favours p-type doping most, with chemical potentials, counted from the elements at 0 K, of −1.18 eV for Ge and 0.00 eV for S, in equilibrium with elemental S.", "In that growth, with the Fermi level at the valence-band top, the formation energies, in the order in which the donors would pin it, are −0.80 eV for interstitial Ge (2+), −0.34 eV for S on Ge (2+), −0.24 eV for the S vacancy (2+), 0.98 eV for S on Ge (+, spin 1/2) and 1.16 eV for the S vacancy (+, spin 1/2). For interstitial Ge (+) there is only a rough estimate from PBEsol, by which it would pin the Fermi level later. Interstitial Ge (2+) has 4 S at 2.62 to 2.91 Å, and one S atom has moved 0.8 Å towards it.", "n-type limit: not settled, since the whole cell rearranged around one form of interstitial S (2−), which might pin first. The structures that did settle put it at 0.19 eV or more, counted from the conduction-band bottom into the gap. With the Fermi level at that value, the S vacancy (2−) costs nothing. This is in the same growth.", "In that growth, with the Fermi level at the conduction-band bottom, the formation energies, in the order in which the acceptors would pin it, are −0.39 eV for the S vacancy (2−), −0.34 eV for interstitial S (2−), 0.30 eV for the Ge vacancy (4−), 0.25 eV for the Ge vacancy (3−, spin 1/2), 0.72 eV for Ge on S (2−), 0.38 eV for the S vacancy (−, spin 1/2), 0.91 eV for interstitial S (−, spin 1/2) and 2.02 eV for Ge on S (−, spin 1/2). Where a defect costs more at a greater charge, by these energies it never takes that charge with the Fermi level in the gap. Around the S vacancy (2−), its 2 nearest Ge (at first 2.22 Å away) move by 0.1 to 0.6 Å inwards.", "HSE06 often falls short in a gap this wide. DD-RSH-CAM, a hybrid whose exact exchange follows the crystal's screening in r²SCAN, puts the band edges 4.4 eV apart, by our DFT code and without spin–orbit coupling. With its edges in place of HSE06's, the same defects would give a p-type limit of 0.82 eV. In our tests on four oxides and nitrides, published n-type limits lay within about 0.2 eV of DD-RSH-CAM's, and three p-type ones between the two hybrids'.", "Interstitial Ge (4+) and interstitial Ge (3+) are left out, since each doesn't hold that charge here, and takes electrons from the valence band or from distant atoms. Whether a defect holds a charge was tested only in PBEsol or r²SCAN, so a state that is left out might be held with the Fermi level between r²SCAN's band edge and HSE06's. The p-type limit lies beyond r²SCAN's own band edge, so such a state could pin the Fermi level sooner.", "The remaining notes are on the crystal's structure and ground state.", "The crystal's relaxation began in space group Pc with 36 atoms in the primitive cell, and ended within 0.03 Å of the higher symmetry of space group Fdd2.", "The crystal lies 6 meV per atom above another structure of this formula, a measured one (COD 1528803) in space group I-42d."]}, "run_times": {"this_property": ["Our DFT code, r²SCAN single point, 2 runs (18 atoms): 14 s (20 k-points) and 30 s (96 k-points) on 4 vCPUs (AMD EPYC).", "Our DFT code, r²SCAN single point with band energies, 2 runs (18 atoms, 20 k-points): 13 s (bands at 37 k-points) and 17 s (bands at 55 k-points) on 16 vCPUs (AMD EPYC).", "Our DFT code, r²SCAN single point with band energies (18 atoms, 20 k-points, bands at 20 k-points): 24 s on 4 vCPUs (AMD EPYC).", "Our DFT code, HSE06 single point with band energies (18 atoms, 20 k-points, bands at 6 k-points): 32 min on 16 vCPUs (AMD EPYC).", "Our DFT code, r²SCAN single point with band energies (18 atoms, 63 k-points, bands at 4 k-points): 20 s on 4 vCPUs (AMD EPYC).", "Our DFT code, r²SCAN DFPT Γ-point phonons, permittivity and Born charges with their ground state (18 atoms, 32 k-points, further k-points of its own for the field's response): 71 s on 16 vCPUs (AMD EPYC).", "pydefect, finite-size charge corrections, 43 runs: 2 to 4 s each on 4 vCPUs, summing to 95 s.", "Our DFT code, r²SCAN DFPT permittivity and Born charges with their ground state (18 atoms, 32 k-points, further k-points of its own for the field's response): 21 s on 16 vCPUs (AMD EPYC).", "Our DFT code, RPA@r²SCAN dielectric matrix at one q-point with its ground state (18 atoms, 3 k-points, 1,902 empty bands, 150 eV screening cutoff): 2.6 min on 16 vCPUs (AMD EPYC).", "Our DFT code, DD-RSH-CAM single point (18 atoms, 20 k-points): 12 min on 16 vCPUs (AMD EPYC).", "Our DFT code, DD-RSH-CAM's screened stand-in single point with band energies (18 atoms, 20 k-points, bands at 6 k-points): 39 min on 16 vCPUs (AMD EPYC).", "Its runs, timed or not, include those on the perfect crystal, and any on an element, but not those behind its hull of competing phases."]}}